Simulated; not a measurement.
{"formula": "CrAmI6", "space_group": "C2/m", "property": "relaxed structure and formation energy", "method": {"name": "r²SCAN+U+rVV10 (U = 1 eV on Cr)", "program": "dft", "known_error": "On oxides and halides with a U in our tests, it missed measured formation enthalpies by 0.03 eV per atom and volumes by 2% on average."}, "notes": ["DFT took every step of the relaxation. No distortion of lower symmetry was looked for, except any that an order of spins or orbitals brings, so the crystal may be unstable against one.", "The hull is built from a list of measured and predicted phases of these elements, in the same method. Most of those were relaxed by a learned potential and then loosely by DFT, which in a few left the potential's cell as it was.", "The energies of the metals with a U, and of O₂, F₂ and Cl₂, each have a shift that is fitted to measured formation enthalpies.", "The density takes Am's mass number as 243.", "A label such as I1 counts that element's sites, in the structure's order.", "Our list of phases has no other structure of this formula, so none was compared.", "Nearly all the compounds of Am from which the hull is built are copies of like elements' compounds, so a missing competing phase is likelier than usual.", "A partly filled 5f shell has several states in r²SCAN, and a calculation can end in one that is up to 0.1 eV per atom above the lowest, with another gap and another ranking of the magnetic orders. In our tests against measurement, r²SCAN bound trivalent americium too weakly, by about 0.8 eV for each Am atom, and tetravalent by 0.4. So it can make americium divalent where it really isn't.", "The moments on americium are the spins alone, without the orbital moment. In trivalent americium, the usual kind, the orbital moment cancels the spin, so americium may really have no moment.", "Americium has no stable isotope, so this crystal is radioactive.", "r²SCAN+U+rVV10 can choose the wrong magnetic order, or give one to a crystal that really has none."], "caution": "Some of these results are doubtful; see the notes after them.", "values": {"formation_energy_eV_per_atom": -0.894, "energy_above_hull_meV_per_atom": 68, "band_gap_eV": 0.0, "states_at_fermi_level_per_eV_per_atom": 0.11, "unenhanced_sommerfeld_coefficient_mJ_per_K2_per_mol_of_atoms": 0.27, "density_g_per_cm3": 5.41, "volume_Å3_per_atom": 40.53, "magnetic_order": "ferromagnetic", "kind_of_order_is_decided_in_this_method": false, "net_moment_μB_per_formula_unit": 9.0, "formation_energy_with_spin_orbit_eV_per_atom": -0.892, "band_gap_with_spin_orbit_eV": 0.0, "states_at_fermi_level_with_spin_orbit_per_eV_per_atom": null, "dimensions_of_bonding": 1, "is_polar": false, "nearest_neighbours_Å": {"Cr–I": 2.77, "Am–I": 3.07}, "neighbours": {"Cr": "6 I (2 at 2.77 and 4 at 2.79 Å) [CrI₆ octahedron]", "Am": "6 I at 3.07 Å [AmI₆ octahedron, angles 80 to 100°]", "I1": "1 Cr at 2.77 Å and 1 Am at 3.07 Å", "I2": "1 Cr at 2.79 Å and 1 Am at 3.07 Å"}, "shortest_distances_of_other_pairs_Å": {"Cr–Am": 3.64}, "lowest_mixture_of_other_formulas": [{"formula": "AmI3", "space_group": "Cmcm", "share_of_atoms": 0.5, "formation_energy_eV_per_atom": -1.357, "structure_is_by_analogy": true}, {"formula": "CrI3", "space_group": "P3_112", "share_of_atoms": 0.5, "formation_energy_eV_per_atom": -0.566, "structure_is_from": "the Materials Project"}], "energy_above_that_mixture_meV_per_atom": 68}, "structure": {"cell": {"a": 7.129, "b": 12.484, "c": 7.287, "beta": 89.79}, "sites": [["Cr", "2a", 0, 0, 0], ["Am", "2c", 0, 0, 0.5], ["I", "4i", 0.3198, 0, 0.782], ["I", "8j", 0.156, 0.1599, 0.2179]], "relaxed_in": "r²SCAN+U+rVV10 (U = 1 eV on Cr)", "before_relaxation": {"source": "a guess, made by putting other elements into a known structure and scaling its cell", "space_group": "C2/m", "cell": {"a": 8.114, "b": 14.046, "c": 7.325, "beta": 91.03}, "sites": [["Cr", "2a", 0, 0, 0], ["Am", "2c", 0, 0, 0.5], ["I", "4i", 0.2955, 0, 0.7683], ["I", "8j", 0.1478, 0.1481, 0.2407]]}}, "notes_on_the_results": {"notes": ["The values with spin–orbit coupling rest on a further run, with no atom moved and the spins started along c. All the others leave it out. With Pa to Cm we haven't tested the coupling's effect on the formation energy against measurement, and it can differ much between functionals and between programs. The states vary steeply with energy near the Fermi level, so their average can be far from the density at that level itself.", "The states at the Fermi level are averaged over about 0.1 eV. Its bands overlap so little that this average may be what gives it most of them, so they and the Sommerfeld coefficient are only rough.", "Through its 6 I, Cr shares faces with 2 Am. Through its 6 I, Am shares faces with 2 Cr.", "The strongest bonds, judged by their lengths, form chains, and the shortest contact between those is I–I at 4.09 Å.", "The formation energy is relative to Cr's fitted energy, double hcp Am (antiferromagnetic in r²SCAN+rVV10, unlike the real metal) and solid I₂.", "The magnetic order is undecided, since the lowest states are too close to rank with confidence.", "The gap depends on the order: in r²SCAN+U+rVV10 and on the same k-points, another state, with opposed spins and no net moment, has a gap of 0.23 eV.", "Occupations of the d shells' natural orbitals, out of 1 for each spin, with U = 1 eV on Cr: Cr, majority 0.99 × 2, 0.98, 0.54 × 2 and minority 0.23, 0.22, 0.06 × 3.", "The electrons with a U may settle in several states, and this is the lowest that a search found in this cell.", "Any gap is under 0.05 eV, as the valence and conduction bands touch or nearly do. They are at most 0.02 eV apart. r²SCAN puts the filled 5f levels of americium too high and the empty ones too low, which can close a gap, and then makes its magnetic order unreliable.", "With spin–orbit coupling it has no gap, as the valence and conduction bands, of both spins together, touch.", "The crystal comes out as a metal with its U, which suits insulators: a U favours moments, and an order of charges or orbitals that would open a gap can be missed."]}, "run_times": {"relaxation_and_ground_state": ["r²SCAN+U+rVV10 single point, 18 runs (8 atoms, spin-polarised): from 38 s (3×3×3 k-mesh, light settings) to 14 min (24 k-points) on 4 vCPUs (Intel Xeon), summing to 74 min.", "r²SCAN+U+rVV10 single point, 10 runs (16 atoms, spin-polarised, light settings): from 40 s to 91 s (both of those: 32 k-points) on 16 vCPUs (Intel Xeon), summing to 9.7 min.", "r²SCAN+U+rVV10 search for the lowest filling of the orbitals, 2 runs (8 atoms, spin-polarised, light settings): 58 s (8 k-points) and 4.9 min (6 k-points) on 4 vCPUs (Intel Xeon).", "r²SCAN+U+rVV10 relaxation, 5 runs (spin-polarised): from 2.1 min (8 atoms, 135 k-points, 4 steps) to 21 min (16 atoms, 144 k-points, 4 steps) on 16 vCPUs (Intel Xeon), summing to 47 min.", "r²SCAN+U+rVV10 single point with band energies, 4 runs (8 atoms, 288 k-points, spin-polarised): from 2.0 min (bands at 20 k-points) to 3.3 min (bands at 214 k-points) on 16 vCPUs (Intel Xeon), summing to 9.7 min.", "r²SCAN+U+rVV10 single point with density of states (8 atoms, 4×4×4 k-mesh, 8×8×8 k-mesh for the density of states, spin-polarised): 1.9 min on 16 vCPUs (Intel Xeon).", "r²SCAN+U+rVV10+SOC single point with density of states (8 atoms, 4×4×4 k-mesh, 8×8×8 k-mesh for the density of states): 8.0 min on 16 vCPUs (Intel Xeon).", "r²SCAN+U+rVV10+SOC single point with band energies (8 atoms, 4×4×4 k-mesh, bands at 18 k-points): 5.7 min on 16 vCPUs (Intel Xeon).", "Together these used 27 vCPU-hours."]}}